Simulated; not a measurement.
{"formula": "TmV6Sn6", "space_group": "P6/mmm", "property": "Mössbauer parameters", "of": {"nucleus": "119Sn"}, "method": {"name": "r²SCAN", "program": "our DFT code", "known_error": "In our tests its isomer shifts missed 27 measured ones by 0.12 mm/s on average, and its splittings were typically a quarter off, and too large for tin(II)."}, "notes": ["The parameters are for atoms at rest. Velocities are for the γ ray of 23.87 keV. The splitting has the sign of eQVzz, for the excited level's tabulated quadrupole moment Q of −132 mb (Stone, IAEA, INDC(NDS)-0833, 2021). A site's number counts its element's sites in the structure's order.", "The isomer shift is against CaSnO₃ or SnO₂, from the density at the nucleus by a straight line that is fitted to the measured shifts of 27 sites. How well it ranks similar crystals hasn't been tested. Any hyperfine field from the 4f moments of Tm is left out.", "Spin–orbit coupling is left out, which can move the gradients at and beside Sn. In our tests it moved some heavy elements' by next to nothing, and Bi's in Bi₂Se₃ by over half.", "The remaining notes are on the crystal's structure and ground state.", "Tm is calculated as trivalent, with its 4f electrons held in the core, so their moment and levels are left out. Its PAW file is pslibrary's, regenerated with an added f projector that was set by agreement with VASP.", "The ground state's values with spin–orbit coupling are our DFT code's without it, plus the changes that VASP finds in r²SCAN, since our DFT code can't add it with our PAW files that hold 4f electrons in the core."], "values": {"sites": {"Sn1": {"isomer_shift_mm_per_s": 1.69, "quadrupole_splitting_mm_per_s": 1.59, "Vzz_1e21_V_per_m2": -19.2, "asymmetry": 0, "Vzz_axis": "along c"}, "Sn2": {"isomer_shift_mm_per_s": 1.91, "quadrupole_splitting_mm_per_s": 2.14, "Vzz_1e21_V_per_m2": -25.8, "asymmetry": 0, "Vzz_axis": "along c"}, "Sn3": {"isomer_shift_mm_per_s": 1.75, "quadrupole_splitting_mm_per_s": -1.13, "Vzz_1e21_V_per_m2": 13.6, "asymmetry": 0, "Vzz_axis": "along c (towards a neighbouring Tm)"}}, "mean_isomer_shift_mm_per_s": 1.78}, "structure": {"cell": {"a": 5.462, "c": 9.206}, "sites": [["Tm", "1a", 0, 0, 0], ["V", "6i", 0.5, 0, 0.2481], ["Sn", "2c", "1/3", "2/3", 0], ["Sn", "2d", "1/3", "2/3", 0.5], ["Sn", "2e", 0, 0, 0.3275]], "relaxed_in": "r²SCAN", "starting_structure": "a calculated one from the Open Quantum Materials Database"}, "ground_state": {"method": "r²SCAN", "program": "our DFT code", "energy_above_hull_meV_per_atom": 0, "magnetic_order_without_4f_moments": "none"}, "notes_on_the_results": {"notes": ["By Löwdin's projections, Sn1's valence shell holds 1.32 s and 3.09 p electrons, of which the p orbital along the axis of Vzz holds 1.16 electrons, and the two across it 0.97 each on average; Sn2's valence shell holds 1.43 s and 2.84 p electrons, of which the p orbital along the axis of Vzz holds 1.15 electrons, and the two across it 0.84 each on average; Sn3's valence shell holds 1.41 s and 3.03 p electrons, of which the p orbital along the axis of Vzz holds 0.92 electrons, and the two across it 1.06 each on average. These counts move charge from anions to cations, so they compare only between sites with like neighbours, and to about 0.03 electron. In our tests such counts followed large changes of a gradient, but not always those of about 10%. In a few test crystals an s electron was worth about +3.6 mm/s of shift, and a p electron −0.4."]}, "run_times": {"this_property": ["Our DFT code, r²SCAN single point with electric field gradients (13 atoms, 1,008 k-points): 14 s on 16 vCPUs (AMD EPYC).", "Our DFT code, r²SCAN single point with electric field gradients (13 atoms, 486 k-points): 27 s on 4 vCPUs (AMD EPYC).", "Our DFT code, r²SCAN single point (13 atoms, 486 k-points): 34 s on 4 vCPUs (AMD EPYC).", "Together these used 7.8 vCPU-minutes."]}}